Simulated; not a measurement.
{"formula": "RbLaSiS4", "space_group": "Pnma", "property": "large polarons", "method": {"name": "r²SCAN+rVV10, by Fröhlich's model and Feynman's solution of it, from the band masses, the Born charges and the vibrations at Γ, with the response to a field in r²SCAN", "program": "dft", "known_error": "In our tests on six simple semiconductors and halides, the electrons' coupling lay within 20% of the value that follows from measurements in five (listed by Devreese, arXiv:cond-mat/0004497) and was half of it in CuCl (whose measured phonon we took from memory), and holes, edges of d or f bands and compounds of Pb, Bi or Po weren't tested."}, "notes": ["The remaining notes are on the crystal's structure and ground state.", "The gap in r²SCAN+rVV10 is typically 20 to 30% too narrow, by our tests."], "caution": "Some of these results are doubtful; see the notes after them.", "structure": {"cell": {"a": 17.106, "b": 6.624, "c": 6.523}, "sites": [["Rb", "4c", 0.216, 0.25, 0.0245], ["La", "4c", 0.4753, 0.25, 0.2117], ["Si", "4c", 0.4081, 0.25, 0.7154], ["S", "4c", 0.0292, 0.25, 0.8644], ["S", "4c", 0.3345, 0.25, 0.4583], ["S", "8d", 0.1112, 0.0021, 0.4097]], "relaxed_in": "r²SCAN+rVV10", "starting_structure": "a calculated one from the Materials Project"}, "values": {"electron_frohlich_coupling": null, "electron_polaron_binding_meV": null, "electron_polaron_mass_m_e": null, "hole_frohlich_coupling": null, "hole_polaron_binding_meV": null, "hole_polaron_mass_m_e": null, "mean_longitudinal_polar_phonon_meV": null}, "ground_state": {"method": "r²SCAN+rVV10", "program": "dft", "energy_above_hull_meV_per_atom": 0, "magnetic_order": "none"}, "notes_on_the_results": {"notes": ["A vibration at Γ is imaginary, at 41i cm⁻¹, so the crystal would distort. That vibration's kinetic energy is 68% S and 29% La. The model can't be solved with that vibration. ε∞, which doesn't depend on the vibrations, is 4.34."]}, "run_times": {"this_property": ["r²SCAN+rVV10 finite-difference Γ-point phonons with their ground state (28 atoms, 18 k-points): 3.6 min on 16 vCPUs (Intel Xeon).", "r²SCAN DFPT permittivity and Born charges with their ground state (28 atoms, 18 k-points, further k-points of its own for the field's response): 50 s on 16 vCPUs (AMD EPYC).", "r²SCAN+rVV10 single point with band energies, 4 runs (28 atoms, 18 k-points): from 6 s (bands at 7 k-points) to 32 s (bands at 56 k-points) on 16 vCPUs, summing to 69 s.", "Together these used 89 vCPU-minutes."]}}